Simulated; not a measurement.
{"formula": "CeBr8", "space_group": "C2/c", "property": "spin–orbit splittings at the band edges", "method": {"name": "r²SCAN with spin–orbit coupling", "program": "dft", "known_error": "In our tests on 11 semiconductors with no atom heavier than tellurium, r²SCAN's split-off energies were typically 5% under the measured ones (in Carrier and Wei, arXiv:cond-mat/0403409), while its gaps are usually too narrow, and its spin splittings have had only one test against measurement (Sakano et al., arXiv:1205.3005)."}, "notes": ["The bands, and so the gap, were made self-consistent with spin–orbit coupling, with no atom moved.", "The crystal has an inversion, which with time reversal keeps every level twofold, so no band's spins are split.", "Coordinates of k are in the reciprocal axes of the conventional cell.", "The remaining notes are on the crystal's structure and ground state.", "r²SCAN leaves the 4f electron of trivalent Ce at the Fermi level, which can make an insulator a metal. A partly filled 4f shell has several states in r²SCAN, and a calculation can end in one that is up to 0.1 eV per atom above the lowest."], "caution": "The crystal's structure or ground state is in some doubt; see the notes after the results.", "structure": {"cell": {"a": 13.669, "b": 12.777, "c": 7.315, "beta": 91.47}, "sites": [["Ce", "4e", 0, 0.095, 0.25], ["Br", "8f", 0.1094, 0.0738, 0.9246], ["Br", "8f", 0.1273, 0.2318, 0.3895], ["Br", "8f", 0.1293, 0.3625, 0.8906], ["Br", "8f", 0.1292, 0.5004, 0.14]], "relaxed_in": "r²SCAN+rVV10", "starting_structure": "a guess, made by putting other elements into another crystal's structure, and relaxing or resizing it with learned potentials"}, "values": {"r²SCAN_gap_without_the_coupling_eV": 0.52, "r²SCAN_gap_with_the_coupling_eV": 0.43, "valence_top_at": "Γ", "conduction_bottom_at": "near k = (0.17, 0, −0.33)", "valence_spin_splitting_meV": 0, "valence_spin_splitting_coefficient_α_eV_Å": 0, "conduction_spin_splitting_meV": 0, "conduction_spin_splitting_coefficient_α_eV_Å": 0}, "ground_state": {"method": "r²SCAN+rVV10", "program": "dft", "energy_above_hull_meV_per_atom": 46, "magnetic_order": "none"}, "notes_on_the_results": {"notes": ["Without the coupling, neither edge is a threefold level that lies clear of the other bands, so no split-off energy is given.", "The remaining notes are on the crystal's structure and ground state.", "The crystal's relaxation moved far from the starting structure.", "At its size, the gap in r²SCAN+rVV10 is typically 20 to 40% too narrow, by our tests, and can be under half the real one.", "Its Ce comes out tetravalent, with no moment, which is doubtful in a compound without N, O, F or Cl: in our tests Ce was trivalent in all 30 such compounds that had a gap and a measured structure, though most of their formulas ask for that. So the real crystal, if it exists, may have moments on Ce, and then a narrower gap or none, whatever the method's usual error."]}, "run_times": {"this_property": ["r²SCAN single point (18 atoms, 16 k-points): 31 s on 4 vCPUs (Intel Xeon).", "r²SCAN single point (18 atoms, 64 k-points): 13 s on 16 vCPUs (Intel Xeon).", "r²SCAN single point with band energies, 2 runs (18 atoms, 48 k-points): 8 s (bands at 27 k-points) and 12 s (bands at 75 k-points) on 16 vCPUs (Intel Xeon).", "r²SCAN+SOC single point with band energies (18 atoms, 30 k-points, with a search for the band edges over many further k-points): 56 s on 16 vCPUs (Intel Xeon).", "Together these used 26 vCPU-minutes."]}}